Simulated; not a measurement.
{"formula": "CsLaI4", "space_group": "Cmc2_1", "property": "orbital make-up of the electronic states", "method": {"name": "r²SCAN+rVV10, with Löwdin's projections of the states", "program": "our DFT code", "known_error": "In our tests on 61 crystals, our DFT code and VASP agreed within 0.05 eV on a centre and 1 point on a share nine times in ten, but another choice of orbitals often changes a share by 10 to 60% of itself, and typically moves a centre by 0.1 eV, or by 0.3 for an early metal's d and 0.7 for a metal's p."}, "notes": ["Our DFT code projects the states on free atoms' orbitals, made orthogonal by Löwdin's method, and our own script averages over energy, so counts and shares are approximate.", "A shell's centre is the mean energy of the middle 80% of its filled states, over all its element's atoms, and its marks are the means around their 10% and 90% points. Its count includes its share of the bonds, so a formally empty shell has one too.", "Energies are from the valence-band top, and states are counted down to −12 eV, or −17 for Cs 5p, La 5d and I 5p. A shell may have gaps between its marks, so its centre is a mean and needn't be a level. Weight in a distant band can pull a mark far out, and the centre too.", "The shares of the highest filled and the lowest empty state are means over any states that are degenerate with them. Those within 0.3 eV can differ, since a flatter band nearby can outweigh that state.", "The rest of the states lies in shells that aren't named, such as most elements' outer s, or in no orbital, as between the atoms. Most metals' empty p shells aren't projected on, so their neighbours' counts and shares take in part of that weight.", "The empty d shell of Cs isn't projected on, so the other atoms' shares take in part of that weight.", "The d shell of La is wide enough to take in part of the neighbours' states, so its weight in the filled states can be too high.", "The f shell of La is empty in the free atom, so its count is mixed in from other states, and its weight in the filled states depends much on the projection.", "r²SCAN puts the empty f levels of La too low, so their share of the lowest empty states can be too high.", "These states are calculated without spin–orbit coupling, which would split Cs 5p and I 5p.", "The remaining notes are on the crystal's structure and ground state.", "The gap of a halide in r²SCAN+rVV10 is typically 25 to 35% too narrow, by our tests.", "With spin–orbit coupling a gap in r²SCAN+rVV10 is usually too narrow, so it needn't be nearer the real one than the gap without."], "values": {"filled_shells": {"Cs 5p": {"electrons_per_atom": 6.0, "centre_eV": -7.18, "lower_mark_eV": -7.2, "upper_mark_eV": -7.1}, "La 5d": {"electrons_per_atom": 1.8, "centre_eV": null, "lower_mark_eV": null, "upper_mark_eV": -0.6}, "La 4f": {"electrons_per_atom": 0.2, "centre_eV": -0.8, "lower_mark_eV": -2.8, "upper_mark_eV": -0.2}, "I 5p": {"electrons_per_atom": 5.4, "centre_eV": -1.11, "lower_mark_eV": -2.2, "upper_mark_eV": -0.2}}, "shares_within_0.3_eV_of_the_valence_band_top_percent": {"I 5p": 95, "La 5d": 2, "La 4f": 1, "the rest": 2}, "shares_within_0.3_eV_of_the_conduction_band_bottom_percent": {"La 4f": 90, "La 5d": 8, "I 5p": 1, "the rest": 2}, "shares_of_the_highest_filled_state_percent": {"I 5p": 97, "La 4f": 1, "La 5d": 1, "the rest": 1}, "shares_of_the_lowest_empty_state_percent": {"La 5d": 67, "La 4f": 25, "I 5p": 3, "the rest": 5}}, "structure": {"cell": {"a": 6.375, "b": 22.129, "c": 8.561}, "sites": [["Cs", "4a", 0, 0.1507, 0], ["La", "4a", 0, 0.4015, 0.0602], ["I", "4a", 0, 0.0844, 0.562], ["I", "4a", 0, 0.2894, 0.2715], ["I", "4a", 0, 0.3304, 0.7568], ["I", "4a", 0, 0.4672, 0.4009]], "relaxed_in": "r²SCAN+rVV10", "starting_structure": "a calculated one from the Alexandria database"}, "ground_state": {"method": "r²SCAN+rVV10", "program": "our DFT code", "energy_above_hull_meV_per_atom": 70, "magnetic_order": "none"}, "notes_on_the_results": {"notes": ["Part of La 5d lies far down, among the s bands, which pull its lower mark down to −9.8 eV, and can pull its centre too, which comes out at −2.31 eV, so neither is given as a value.", "The highest energy at which Cs 5p holds most of the states is −7.07 eV, and the next band begins 4.25 eV above that."]}, "run_times": {"this_property": ["Our DFT code, r²SCAN+rVV10 single point with density of states (12 atoms, 48 k-points, 567-point k-mesh for the density of states): 57 s on 16 vCPUs (AMD EPYC)."]}}